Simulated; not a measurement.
{"formula": "KRh2SbP", "space_group": "I4mm", "property": "orbital make-up of the electronic states", "method": {"name": "r²SCAN, with Löwdin's projections of the states", "program": "our DFT code", "known_error": "In our tests on 61 crystals, our DFT code and VASP agreed within 0.05 eV on a centre and 1 point on a share nine times in ten, but another choice of orbitals often changes a share by 10 to 60% of itself, and typically moves a centre by 0.1 eV, or by 0.3 for an early metal's d and 0.7 for a metal's p."}, "notes": ["Our DFT code projects the states on free atoms' orbitals, made orthogonal by Löwdin's method, and our own script averages over energy, so counts and shares are approximate.", "A shell's centre is the mean energy of the middle 80% of its filled states, over all its element's atoms, and its marks are the means around their 10% and 90% points. Its count includes its share of the bonds, so a formally empty shell has one too.", "Energies are from the Fermi level, and states are counted down to −12 eV, or −17 for K 3p, Sb 5s, Sb 5p and P 3p. A shell may have gaps between its marks, so its centre is a mean and needn't be a level. Weight in a distant band can pull a mark far out, and the centre too.", "Densities of states are of both spins, and are converged to about 5%, except beside narrow peaks and in dips. Those at the Fermi level are averaged over about 0.1 eV, so beside a steep edge they take in its tail.", "The empty d shell of K isn't projected on, though those of Ca, Sr and Ba are. So the other atoms' figures take in part of that weight, and can read up to about a fifth higher than they would beside one of those three.", "The rest of the states lies in shells that aren't named, such as most elements' outer s, or in no orbital, as between the atoms. Most metals' empty p shells aren't projected on, so their neighbours' counts and shares take in part of that weight.", "These states are calculated without spin–orbit coupling, which would split Sb 5p."], "structure": {"cell": {"a": 4.006, "c": 14.141}, "sites": [["K", "2a", 0, 0, 0], ["Rh", "4b", 0, 0.5, 0.2166], ["Sb", "2a", 0, 0, 0.3356], ["P", "2a", 0, 0, 0.6378]], "relaxed_in": "r²SCAN", "starting_structure": "a calculated one from the Open Quantum Materials Database"}, "values": {"filled_shells": {"K 3p": {"electrons_per_atom": 6.0, "centre_eV": -15.39, "lower_mark_eV": -15.5, "upper_mark_eV": -15.3}, "Rh 4d": {"electrons_per_atom": 8.3, "centre_eV": -3.54, "lower_mark_eV": -5.8, "upper_mark_eV": -1.8}, "Sb 5s": {"electrons_per_atom": 1.7, "centre_eV": -10.13, "lower_mark_eV": -10.8, "upper_mark_eV": -5.3}, "Sb 5p": {"electrons_per_atom": 3.5, "centre_eV": -3.58, "lower_mark_eV": -5.4, "upper_mark_eV": -1.1}, "P 3p": {"electrons_per_atom": 3.6, "centre_eV": -4.59, "lower_mark_eV": -6.2, "upper_mark_eV": -1.5}}, "states_at_the_fermi_level_per_eV_per_atom": 0.27, "mean_states_per_eV_per_atom_in_ranges_from_the_fermi_level": {"−1.5 to 0 eV": 0.24, "−0.3 to 0 eV": 0.22, "0 to 0.3 eV": 0.4, "0 to 1.5 eV": 0.68}, "shares_at_the_fermi_level_percent": {"Rh 4d": 41, "Sb 5p": 30, "P 3p": 17, "the rest": 11}, "states_at_the_fermi_level_per_eV_per_atom_of_its_element": {"Rh 4d": 0.28, "Sb 5s": 0.004, "Sb 5p": 0.42, "P 3p": 0.24}}, "ground_state": {"method": "r²SCAN", "program": "our DFT code", "energy_above_hull_meV_per_atom": 8, "magnetic_order": "none"}, "notes_on_the_results": {"notes": ["Within 1.5 eV of the Fermi level the density of states, per eV and atom and averaged over about 0.1 eV, is highest (0.98) at +0.50 eV. Within 1.5 eV of the Fermi level it is lowest (0.17) at −0.40 eV."]}, "run_times": {"this_property": ["Our DFT code, r²SCAN single point with density of states (5 atoms, 9×9×9 k-mesh, 17×17×17 k-mesh for the density of states): 20 s on 16 vCPUs (AMD EPYC)."]}}